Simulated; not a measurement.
{"defect": "a dangling bond on Si, backed by three C", "passivant": "Al in place of the Si", "place": "0.8 Å into the 4H-SiC from interface 1, the Si face, (0001), of 4H-SiC under SiO₂", "stack": "SiO₂ on the polar faces of 4H-SiC", "series": ["one dangling bond's passivants (at H183, a dangling bond on Si, backed by three C) in a stack of SiO₂ on the polar faces of 4H-SiC, by the passivant", "Al in place of the Si on the dangling bonds in a stack of SiO₂ on the polar faces of 4H-SiC"], "model": "The clean cell has 282 atoms and is 11.1 × 11.1 Å in the plane. It repeats 15 Å of 4H-SiC and 11 Å of amorphous SiO₂, with no vacuum. In the plane the 4H-SiC has r²SCAN's lattice constant (a = 3.078 Å). The film is one small, fully bonded network of about 2.2 g/cm³, which stands in for the glass. Interface 1 has 11 Si–O bonds to the film, with one C adatom on three Si. Interface 2 has eight C–Si and three C–O bonds to the film. The cell is one of 48 networks that were annealed by switching bonds under a model of springs, with eight H atoms on chosen sorts of site. The learned potential PET-MAD relaxed the lowest, and r²SCAN chose among eight for a low energy, a clean gap, a small field in the channel and a usual density. The cell was aged until 47 anneals and pushes with PET-MAD proposed nothing that r²SCAN put 0.01 eV lower. r²SCAN then relaxed its atoms and its period. A real interface has many local structures, and this is only one.", "method": "Plane-wave PAW DFT in our DFT code, with waves that fade out about a cutoff of 510 eV and end at 561, the one k-point (¼, ¼, ¼) and 0.01 eV of Gaussian smearing. The meta-GGA r²SCAN and the screened hybrid HSE06 each relaxed all the atoms, at a fixed lattice. The learned potential PET-MAD, which knows no charge, relaxed 12 starts of the bare defect and 17 with the passivant, and proposed their forms. Rough neutral single points, and then the relaxed states' orbitals, suggested which charges could be stable with the Fermi level between about -1.6 and 4.7 eV on HSE06's scale below. No charge past ±4 was tried, nor past ±2 in a cell that differs from the clean one only by an O atom or an added H. r²SCAN relaxed the likeliest forms, and any that were built by rule, with the charge +1, 0 or −1 when bare and +2, 0, −1 or −2 with the passivant. HSE06 relaxed the lowest of them, and further starts. Each charge's lowest state was then solved again with a free spin and a search for lower electronic states. A charge counts only if it stays at the defect, and its periodic images are removed by this study's own solution of Komsa and Pasquarello's model for layered dielectrics. The single points are only of the charges that HSE06 holds. So small a cell can't show a shallow level. A layer's band edges are calculated apart, in the same functional on a k-mesh, and lined up by the potential at its inner atoms. They are the bulk material's, and lack a thin layer's confinement, though a monolayer's are those of the lone sheet. A crystal's have r²SCAN's shift from spin–orbit coupling, which nothing else has, and a glass's lie in the tails of its bands. No energy has vibrations or temperature.", "known_errors": "Against 10 measured activation energies of H₂'s reaction with dangling bonds and of the H's loss, with zero-point terms, HSE06 was 0.35 eV off on average (16% of their size). That missed our marks, but beat predicting no change between like cases. The others' mean misses were: HISS 0.36 eV (17%), r²SCAN 0.39 eV (18%). At the Si and Ge of a channel, its barriers counted from H₂ in the gas were on average 0.33 eV too low (21%), and its energies to free an H atom 0.48 eV too high (18%). Some of the measured barriers count from H₂ dissolved in the oxide, which could move that first error by 0.1 eV (6%) either way. Those are all in Si, SiGe, SiC or SiO₂, and no other material's, passivant's or step's energy was checked. r²SCAN's anharmonic X–H stretches were on average 2.6% from 12 measured ones, some of them on free surfaces. That failed our check, as it did no better between like cases than predicting no change. Against 10 measured levels of dangling bonds at Si and SiC under SiO₂, HSE06 was 0.58 eV off on average (28% of the gap). That failed our check, as it did no better between like cases than predicting no change. On Si its +1/0 levels were on average 0.31 eV too low (28%), and its 0/−1 levels 0.13 eV too high (12%). On SiC those of a C adatom over a second-layer C, which may not be the measured centre, were 2.01 eV too high (62%). On the hollow site, which was tried afterwards, its +1/0 level was 0.43 eV too low (13%), and its 0/−1 level 0.92 eV too high (28%). Against 46 measured levels of main-group defects in bulk crystals, placed in the middle of such stacks' channels, HSE06 gave a value for 43, and was 0.13 eV off on average (7% of the gap). That missed our marks, but beat predicting no change between like cases. Against 24 measured levels of transition metals placed likewise, HSE06 was 0.18 eV off on average (13% of the gap). That passed our check. Against 9 measured levels in insulators, which are less surely assigned, HSE06 gave a value for 7, and was 0.54 eV off on average (8% of the insulator's calculated gap), mostly too low. That missed our marks, but beat predicting no change between like cases. Against 36 measured valence offsets at insulators, HSE06 was 0.73 eV off on average (36% of their size), mostly too low. That missed our marks, but beat predicting no change between like cases. HSE06's isotropic hyperfine couplings were a median of 22% from 9 measured ones. That missed our marks, but beat predicting no change between like cases. This stack's HSE06 barrier for holes from 4H-SiC into amorphous SiO₂, at its (0001) face, is 0.64 eV (23%) under the median of 4 laboratories' measurements, which span 1.1 eV. This stack's HSE06 barrier for electrons from the valence edge of 4H-SiC into amorphous SiO₂, at its (0001) face, is 0.72 eV (12%) under one laboratory's measurement. A 4×4 k-mesh moved r²SCAN's formation energies of seven defects by up to 0.03 eV (about 1%) in a stack on Si that is 12 Å wide, and a Si vacancy's by 0.18 eV (about 5%) in one of 11 Å. The search for forms had one round unless the method says two, and it can miss a lower one, above all in a glass. After one round, a harder search put some charge over 0.1 eV lower in r²SCAN in 18 of 70 random defects, by 0.55 eV on average (19% of those formation energies) and up to 1.3. After two, a third round did so in 8 of 50 others, by 0.47 eV on average (23% of those formation energies) and up to 1.0. A state with fewer than two unpaired electrons had our DFT code's light search for lower electronic states, and its standard one lowered none of 180 such states. In 139 defects, VASP's r²SCAN levels on the same structures differed by 0.02 eV on average (0.8% of the first layer's HSE06 gap). In 73 cases drawn at random, a wider search from another seed found a passivated form over 0.1 eV lower in r²SCAN for 21, by up to 3.44 eV (74% of its binding energy). In 69 cases, VASP's r²SCAN binding energy on the same structures differed by 0.03 eV on average (0.5%).", "notes": ["With the passivant: At a level outside the gap of 4H-SiC, one of the two charges would in time give its carrier to those bands. It stays at the defect here, since this thin cell's gap is wider or its own atoms hold it."], "conventions": "Edges, levels and orbitals count from each functional's own valence edge of 4H-SiC, where that layer comes nearest to the bare defect. A built-in field makes that edge vary with depth, which moves any energy that changes the charge. A binding energy is what it takes to remove the passivant, and a reaction energy is negative where passivation gives energy off. A solid element has its r²SCAN structure, a dense k-mesh, and no spin unless it's Cr, Mn, Fe, Co or Ni. A hybrid's energy for a metal is a doubtful zero, as the program often warned there of an unstable state, and its search lowered Co and Ni by 0.1 to 0.3 eV an atom. An energy at an edge or at mid-gap has the Fermi level there in 4H-SiC, and each defect in its lowest held charge. Atoms keep their numbers in the clean stack, added ones follow those, and z runs across the layers. Each near atom is at its periodic image nearest the defect, so a bond may cross the cell's edge. An IAO charge is an atom's charge in our DFT code's intrinsic atomic orbitals.", "band_edges_eV": {"HSE06": {"4H-SiC": {"valence": 0.0, "conduction": 3.13}, "amorphous SiO₂": {"valence": -2.17, "conduction": 5.3}}, "HISS": {"4H-SiC": {"valence": 0.0, "conduction": 3.67}, "amorphous SiO₂": {"valence": -2.55, "conduction": 5.99}}, "TASK": {"4H-SiC": {"valence": 0.0, "conduction": 2.96}, "amorphous SiO₂": {"valence": -2.02, "conduction": 6.48}}, "r²SCAN": {"4H-SiC": {"valence": 0.0, "conduction": 2.6}, "amorphous SiO₂": {"valence": -1.76, "conduction": 4.6}}, "G₀W₀ from HSE06, in the bulk crystal, on HSE06's scale, with no like correction to the defect's levels": {"known_error": "G₀W₀'s edges aren't shown to be better than the hybrids'. It has no vertex terms or vibrations, its gap of Si is 1.41 eV, or 26% over the 1.12 measured at room temperature, and a start from r²SCAN made seven crystals' gaps 6 to 15% narrower.", "4H-SiC": {"valence": -0.68, "conduction": 3.01}}}, "reaction_energy_at_mid-gap_eV": {"exchanging atoms with fcc Al and Si": {"HSE06": -0.87, "HISS": -0.94, "r²SCAN": -0.98}}, "effect on the gap of 4H-SiC": {"bare, it has a deep level in the gap; with the passivant, it is neutral across the gap": ["HSE06", "HISS", "TASK", "r²SCAN"]}, "lowest_held_charges_as_the_Fermi_level_rises_through_that_gap": {"bare": {"HSE06": ["+1", "0", "−1"], "HISS": ["+1", "0", "−1"], "TASK": ["+1", "0"], "r²SCAN": ["+1", "0"]}, "passivated": {"HSE06": ["0"], "HISS": ["0"], "TASK": ["0"], "r²SCAN": ["0"]}}, "charge_transition_levels_eV": {"bare": {"+1/0": {"HSE06": 1.72, "HISS": 1.99, "TASK": 1.47, "r²SCAN": 1.26}, "0/−1": {"HSE06": 3.05, "HISS": 3.54, "TASK": 2.97, "r²SCAN": 2.67}}, "passivated": {"0/−1": {"HSE06": 3.62, "HISS": 4.05, "TASK": 3.5, "r²SCAN": 3.11}}}, "agreement_of_the_functionals": {"all_give_the_reaction_with_the_elements_one_sign": true}, "bare_at_mid-gap_in_HSE06": [{"charge": "+1", "net_spin_moment_mu_B": 0, "atoms": [{"atom": "Si171", "bonds_angstrom": {"C156": 1.813, "C155": 1.817, "C153": 1.822}, "bond_angles_degrees": [116.4, 117.7, 119.1], "iao_charge": 1.18, "iao_charge_in_the_clean_stack": 0.9}], "largest_move_of_a_host_atom_angstrom": {"within 5 Å": 0.38, "beyond": 0.14}, "localised_orbitals": [{"eV": 2.19, "spin": "both", "filling": 0.0, "share_on_the_near_atoms": 0.81, "largest_shares": {"Si171": 0.39}}], "included_correction_for_periodic_images_eV": 0.1}], "passivated_in_HSE06": [{"charge": "0", "net_spin_moment_mu_B": 0, "atoms": [{"atom": "Al283", "bonds_angstrom": {"C156": 1.927, "C155": 1.929, "C153": 1.933}, "bond_angles_degrees": [113.3, 114.5, 116.3], "iao_charge": 0.95}], "new_bonds_angstrom": {"C153–Al283": 1.93, "C155–Al283": 1.93, "C156–Al283": 1.93}, "largest_move_of_a_host_atom_angstrom": {"within 5 Å": 0.44, "beyond": 0.17}, "included_correction_for_periodic_images_eV": 0.0, "near_atoms_angstrom": {"Al283": [0.0, 0.0, 0.0], "C156": [0.43, 1.82, -0.48], "C155": [1.4, -1.25, -0.44], "C153": [-1.81, -0.54, -0.43], "Si140": [1.31, -1.22, -2.34], "Si138": [-1.73, -0.49, -2.36], "Si141": [0.43, 1.76, -2.36], "Si168": [0.79, -2.88, 0.21], "O264": [0.8, -0.21, 2.89], "Si174": [2.1, 2.21, 0.21], "Si179": [-2.99, 0.76, 0.07], "Si172": [-0.86, 3.01, 0.08], "Si173": [3.12, -0.75, 0.1], "O226": [0.48, -2.6, 1.83], "Si178": [-2.39, -2.27, 0.05], "O241": [1.88, 2.01, 1.85], "C123": [-0.42, -1.7, -2.96]}}, {"charge": "−1", "net_spin_moment_mu_B": 1, "atoms": [{"atom": "Al283", "bonds_angstrom": {"C153": 1.991, "C156": 1.997, "C155": 2.015}, "bond_angles_degrees": [106.3, 109.7, 110.2], "iao_charge": 0.45}], "new_bonds_angstrom": {"C153–Al283": 1.99, "C155–Al283": 2.01, "C156–Al283": 2.0}, "largest_move_of_a_host_atom_angstrom": {"within 5 Å": 0.12, "beyond": 0.04}, "hirshfeld_spins": {"Al283": 0.47}, "hyperfine_couplings_MHz": [{"atom": "Al283", "isotope": "Al-27", "isotropic": 692.7, "principal_values": [641.0, 641.4, 795.7]}, {"atom": "O264", "isotope": "O-17", "isotropic": -52.7, "principal_values": [-61.4, -48.4, -48.4]}, {"atom": "Si138", "isotope": "Si-29", "isotropic": -38.1, "principal_values": [-42.9, -36.2, -35.3]}, {"atom": "C153", "isotope": "C-13", "isotropic": 31.8, "principal_values": [29.2, 29.6, 36.5]}], "localised_orbitals": [{"eV": 3.31, "spin": "up", "filling": 1.0, "share_on_the_near_atoms": 0.85, "largest_shares": {"Al283": 0.45, "O264": 0.08}}], "included_correction_for_periodic_images_eV": 0.09}], "charges_tried_and_not_held_with_the_passivant": {"HSE06": {"−2": "an electron lay in the stack's own empty states, wholly or in part"}, "r²SCAN": {"+2": "a hole lay in the stack's own filled states, wholly or in part", "−2": "an electron lay in the stack's own empty states, wholly or in part"}}, "run_times": ["r²SCAN relaxation in our DFT code, 5 runs (281 to 282 atoms): 48 to 123 s each on 16 vCPUs (AMD EPYC).", "search of the defect's forms with the learned potential PET-MAD, 2 runs (281 atoms): 256 to 452 s each on 16 vCPUs (AMD EPYC).", "r²SCAN single point with a search for lower states in our DFT code, 3 runs (281 to 282 atoms): 100 to 117 s each on 16 vCPUs (AMD EPYC).", "r²SCAN rough single points on the proposed forms in our DFT code, 3 runs (281 atoms): 76 to 147 s each on 16 vCPUs (AMD EPYC, Intel Xeon).", "r²SCAN single point with a search for lower states in our DFT code (281 atoms): 14 s on one H200.", "HSE06 relaxation in our DFT code, 3 runs (281 to 282 atoms): 184 to 367 s each on 16 vCPUs (AMD EPYC).", "HSE06 single point with a search for lower states in our DFT code, 4 runs (281 to 282 atoms): 29 to 42 s each on one H200.", "HSE06 relaxation in our DFT code, 4 runs (281 atoms): 13 to 36 s each on one H100.", "HISS single point with a search for lower states in our DFT code, 4 runs (281 atoms): 46 to 61 s each on one H100.", "HISS single point with a search for lower states in our DFT code, 2 runs (281 to 282 atoms): 53 to 57 s each on one H200.", "TASK single point with a search for lower states in our DFT code, 3 runs (281 to 282 atoms): 84 to 191 s each on 16 vCPUs (AMD EPYC).", "TASK single point with a search for lower states in our DFT code (281 atoms): 15 s on one H200.", "r²SCAN relaxation in our DFT code, 6 runs (281 atoms): 10 to 24 s each on one H100.", "r²SCAN single point with a search for lower states in our DFT code, 2 runs (281 atoms): 11 to 13 s each on one H100.", "HSE06 single point with a search for lower states in our DFT code, 2 runs (281 atoms): 33 to 35 s each on one H100.", "TASK single point with a search for lower states in our DFT code, 2 runs (281 atoms): 12 to 18 s each on one H100."]}